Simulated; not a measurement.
{"formula": "Na3AlP3O9N", "space_group": "P2_13", "property": "orbital make-up of the electronic states", "method": {"name": "r²SCAN, with Löwdin's projections of the states", "program": "our DFT code", "known_error": "In our tests on 61 crystals, our DFT code and VASP agreed within 0.05 eV on a centre and 1 point on a share nine times in ten, but another choice of orbitals often changes a share by 10 to 60% of itself, and typically moves a centre by 0.1 eV, or by 0.3 for an early metal's d and 0.7 for a metal's p."}, "notes": ["Our DFT code projects the states on free atoms' orbitals, made orthogonal by Löwdin's method, and our own script averages over energy, so counts and shares are approximate.", "A shell's centre is the mean energy of the middle 80% of its filled states, over all its element's atoms, and its marks are the means around their 10% and 90% points. Its count includes its share of the bonds, so a formally empty shell has one too.", "What a shell has below the lowest energy that is counted, as in the 2s bands of N, O and F, is left out, so its count can be short.", "Energies are from the valence-band top, and states are counted down to −12 eV. A shell may have gaps between its marks, so its centre is a mean and needn't be a level. Weight in a distant band can pull a mark far out, and the centre too.", "The shares of the highest filled and the lowest empty state are means over any states that are degenerate with them. Those within 0.3 eV can differ, since a flatter band nearby can outweigh that state.", "The remaining notes are on the crystal's structure and ground state.", "The gap in r²SCAN is typically 20 to 30% too narrow, by our tests."], "caution": "Some of these results are doubtful; see the notes after them.", "structure": {"cell": {"a": 9.279}, "sites": [["Na", "4a", 0.0102, 0.0102, 0.0102], ["Na", "4a", 0.3917, 0.3917, 0.3917], ["Na", "4a", 0.7992, 0.7992, 0.7992], ["Al", "4a", 0.5813, 0.5813, 0.5813], ["P", "12b", 0.0784, 0.2406, 0.3293], ["O", "12b", 0.0019, 0.1011, 0.3714], ["O", "12b", 0.0315, 0.8457, 0.2349], ["O", "12b", 0.0511, 0.8375, 0.8099], ["N", "4a", 0.1924, 0.1924, 0.1924]], "relaxed_in": "r²SCAN", "starting_structure": "a measured one from the Crystallography Open Database"}, "values": {"filled_shells": {"Al 3p": {"electrons_per_atom": 0.7, "centre_eV": -5.56, "lower_mark_eV": -8.0, "upper_mark_eV": -2.5}, "P 3p": {"electrons_per_atom": 1.2, "centre_eV": -5.27, "lower_mark_eV": -8.0, "upper_mark_eV": -2.5}, "O 2p": {"electrons_per_atom": 5.1, "centre_eV": -2.66, "lower_mark_eV": -6.2, "upper_mark_eV": -0.5}, "N 2p": {"electrons_per_atom": 4.4, "centre_eV": -4.21, "lower_mark_eV": -8.8, "upper_mark_eV": -0.1}}, "shares_within_0.3_eV_of_the_valence_band_top_percent": {"O 2p": 74, "N 2p": 24, "the rest": 2}, "shares_within_0.3_eV_of_the_conduction_band_bottom_percent": {"O 2p": 2, "Al 3p": 1, "the rest": 97}, "shares_of_the_highest_filled_state_percent": {"O 2p": 58, "N 2p": 39, "the rest": 2}, "shares_of_the_lowest_empty_state_percent": {"O 2p": 1, "the rest": 99}}, "ground_state": {"method": "r²SCAN", "program": "our DFT code", "energy_above_hull_meV_per_atom": 0, "magnetic_order": "none"}, "notes_on_the_results": {"notes": ["The rest of the states lies in shells that aren't named, such as most elements' outer s, or in no orbital, as between the atoms. At the conduction-band bottom it is so large that the named shells are a poor description. Most metals' empty p shells aren't projected on, so their neighbours' counts and shares take in part of that weight."]}, "run_times": {"this_property": ["Our DFT code, r²SCAN single point with density of states (68 atoms, 3×3×3 k-mesh, 6×6×6 k-mesh for the density of states): 2.4 min on 16 vCPUs (AMD EPYC)."]}}